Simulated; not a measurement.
{"formula": "ScSeI", "space_group": "Pmmn", "property": "electric field gradients and quadrupole couplings", "method": {"name": "r²SCAN+rVV10", "program": "dft", "known_error": "In our tests on 74 crystals, 83 quadrupole couplings of various elements lay typically 10% from the measured ones, and within 25% four times in five, though small ones can be far off."}, "notes": ["The gradients are for atoms at rest. Vzz is the tensor's principal value of largest size. A coupling is the size of eQVzz/h, for the isotope's tabulated quadrupole moment Q (Stone, IAEA, INDC(NDS)-0833, 2021).", "Spin–orbit coupling is left out, which can move the gradients at and beside I. In our tests it moved some heavy elements' by next to nothing, and Bi's in Bi₂Se₃ by over half.", "The remaining notes are on the crystal's structure and ground state.", "The gap in r²SCAN+rVV10 is typically 20 to 30% too narrow, by our tests.", "With spin–orbit coupling a gap in r²SCAN+rVV10 is usually too narrow, so it needn't be nearer the real one than the gap without."], "structure": {"origin_choice": 2, "cell": {"a": 3.962, "b": 5.349, "c": 8.718}, "sites": [["Sc", "2a", 0.25, 0.25, 0.1176], ["Se", "2b", 0.25, 0.75, 0.0927], ["I", "2b", 0.25, 0.75, 0.6427]], "relaxed_in": "r²SCAN+rVV10", "starting_structure": "a calculated one, made by putting other elements into a structure from the Materials Project or the Crystallography Open Database and relaxing it with the learned potential PET-OMat"}, "values": {"sites": {"Sc": {"Vzz_1e21_V_per_m2": 0.58, "asymmetry": 0.09, "isotope": "45Sc", "quadrupole_coupling_size_MHz": 3.07, "highest_NQR_line_MHz": 0.657}, "Se": {"Vzz_1e21_V_per_m2": 2.28, "asymmetry": 0.4}, "I": {"Vzz_1e21_V_per_m2": -16.7, "asymmetry": 0.14, "Vzz_axis": "along b", "isotope": "127I", "quadrupole_coupling_size_MHz": 278, "highest_NQR_line_MHz": 83.0}}}, "ground_state": {"method": "r²SCAN+rVV10", "program": "dft", "energy_above_hull_meV_per_atom": 0, "magnetic_order": "none"}, "notes_on_the_results": {"notes": ["By Löwdin's projections, I's p orbital along the axis of Vzz holds 1.86 electrons, and the two across it 1.73 each on average. These counts move charge from anions to cations, so they compare only between sites with like neighbours, and to about 0.03 electron. In our tests an imbalance of under 0.2 electron followed the gradient poorly."]}, "run_times": {"this_property": ["r²SCAN+rVV10 single point with electric field gradients (6 atoms, 210 k-points): 18 s on 4 vCPUs (Intel Xeon).", "r²SCAN+rVV10 single point (6 atoms, 210 k-points): 23 s on 4 vCPUs (Intel Xeon).", "Together these used 2.7 vCPU-minutes."]}}